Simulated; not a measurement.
{"formula": "Zn3As2", "space_group": "P4_2/nmc", "property": "a calculation that gave no result", "of": "a U for most anions' p and metals' d shells, and the gap", "method": {"name": "ACBN0, starting from the crystal as relaxed in r²SCAN", "program": "Octopus 16.4", "in_general": "ACBN0 gives most anions' p shells and most metals' filled or filling d shells a U, from their Hartree–Fock energy, self-consistently in PBEsol without spin–orbit coupling. Its orbitals aren't orthogonalised, which can change gaps by 1 eV. A magnet starts from its ground state's order, and its orbitals' states aren't searched. On 67 crystals, four magnetic, our tests missed measured gaps by 0.5 eV on average, and by up to 2.4. Our own scripts read the gaps from them."}, "notes": ["Its times may leave out other runs that it had begun."], "structure": {"origin_choice": 2, "cell": {"a": 8.316, "c": 11.736}, "sites": [["Zn", "8g", 0.25, 0.0302, 0.136], ["Zn", "8g", 0.25, 0.5029, 0.3951], ["Zn", "8g", 0.25, 0.5285, 0.8607], ["As", "4c", 0.75, 0.25, 0.0022], ["As", "4d", 0.25, 0.25, 0.4962], ["As", "8f", 0.002, 0.998, 0.25]], "relaxed_in": "r²SCAN", "starting_structure": "a calculated one from the Materials Project"}, "notes_on_the_results": {"notes": ["The calculation was stopped at our limit on time or memory, which doesn't show that ACBN0 fails here."]}, "run_times": {"this_calculation": ["Octopus, PBEsol ACBN0 self-consistent DFT+U ground state, unfinished (40 atoms, 2×2×2 k-mesh, 50×50×70 real-space grid): 36 min on 60 vCPUs (Intel Xeon)."]}}